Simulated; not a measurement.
{"formula": "Mg2Ni3IrSi4", "space_group": "P-4m2", "property": "plasma frequency and Fermi velocity", "method": {"name": "r²SCAN", "program": "The DFT code and BoltzTraP2 26.3.1", "known_error": "In our tests on 28 metals, its plasma frequencies missed the measured ones by 13% in the median and were mostly too high, most of all in the magnets Fe and FeSn, at 1.7 and 2.6 times the measured."}, "notes": ["BoltzTraP2 interpolated the bands from 910 irreducible k-points. The sums over the Fermi surface are at 300 K, without spin–orbit coupling. The plasma frequency is Drude's, unscreened. All electrons are taken to have one mean free path λ, which isn't calculated. Correlations that make electrons heavier are left out."], "values": {"plasma_frequency_eV": 4.77, "rms_fermi_velocity_1e5_m_per_s": 6.35, "resistivity_times_mean_free_path_1e-16_ohm_m2": 14.3, "lowest_plasma_frequency_eV": 3.36, "highest_plasma_frequency_eV": 5.34, "resistivity_times_mean_free_path_along_best_axis_1e-16_ohm_m2": 11.3, "resistivity_times_mean_free_path_along_worst_axis_1e-16_ohm_m2": 30.4}, "structure": {"cell": {"a": 3.743, "c": 10.022}, "sites": [["Mg", "2g", 0, 0.5, 0.255], ["Ni", "1a", 0, 0, 0], ["Ni", "2g", 0, 0.5, 0.6359], ["Ir", "1b", 0.5, 0.5, 0], ["Si", "1c", 0.5, 0.5, 0.5], ["Si", "1d", 0, 0, 0.5], ["Si", "2g", 0, 0.5, 0.8589]], "relaxed_in": "r²SCAN", "starting_structure": "a calculated one from the Alexandria database"}, "ground_state": {"method": "r²SCAN", "program": "dft", "energy_above_hull_meV_per_atom": 54, "magnetic_order": "none"}, "notes_on_the_results": {"notes": ["The plasma frequency is 5.34 eV in the ab plane and 3.36 along c, with a root mean square of 4.77. On their own k-mesh, these sums have 0.30 states per eV and atom at the Fermi level.", "The resistivity times λ is 11.3 × 10⁻¹⁶ Ω m² in the ab plane and 30.4 along c, with a harmonic mean of 14.3."]}, "run_times": {"this_property": ["r²SCAN single point with band energies (10 atoms, 324 k-points, bands at 60 k-points): 21 s on 4 vCPUs (AMD EPYC).", "r²SCAN single point with band energies, 6 runs (10 atoms, 324 k-points): from 9 s (bands at 164 k-points) to 31 s (bands at 910 k-points) on 16 vCPUs (AMD EPYC), summing to 1.9 min.", "BoltzTraP2, band interpolation and Boltzmann transport, 4 runs (10 atoms, 7 bands): from 5 s (60 irreducible k-points) to 14 s (910 irreducible k-points) on 4 vCPUs (AMD EPYC), summing to 32 s.", "Together these used 34 vCPU-minutes."]}}